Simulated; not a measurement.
{"formula": "AuRuF6", "space_group": "C2/m", "property": "Bader charges", "method": {"name": "r²SCAN+rVV10, with Bader's analysis of the density", "program": "our DFT code", "known_error": "In our tests on over 100 crystals, our DFT code's and VASP's mean charges of an element differed by 0.01 e in the median, and by about 0.3 e at most, in perchlorates, where our DFT code's match a calculation with all the electrons."}, "notes": ["A Bader charge is not an oxidation state: in a salt it's usually smaller, and in an alloy it also counts how the atoms share the space.", "Our own script averages the atoms' charges, and gives any maximum of the density on a bond between two like atoms of a non-metal or metalloid to those atoms.", "The values leave out spin–orbit coupling.", "The remaining notes are on the crystal's structure and ground state.", "Without a U, the gap in r²SCAN+rVV10 of a compound with moments on an open d shell can be several times too narrow.", "With spin–orbit coupling a gap in r²SCAN+rVV10 is usually too narrow, so it needn't be nearer the real one than the gap without.", "The magnetic orders were compared without spin–orbit coupling, which is strong on Ru, and can change which is lowest.", "r²SCAN+rVV10 can choose the wrong magnetic order, or give one to a crystal that really has none."], "values": {"mean_charges_e": {"Au": 0.92, "Ru": 2.46, "F": -0.56}, "mean_basin_volumes_Å3": {"Au": 20.8, "Ru": 9.5, "F": 12.9}}, "structure": {"cell": {"a": 5.824, "b": 7.724, "c": 4.793, "beta": 94.38}, "sites": [["Au", "2a", 0, 0, 0], ["Ru", "2d", 0, 0.5, 0.5], ["F", "4i", 0.2071, 0, 0.6509], ["F", "8j", 0.1121, 0.3322, 0.7558]], "relaxed_in": "r²SCAN+rVV10", "starting_structure": "a calculated one from the Alexandria database"}, "ground_state": {"method": "r²SCAN+rVV10", "program": "our DFT code", "energy_above_hull_meV_per_atom": 57, "magnetic_order": "antiferromagnetic"}, "run_times": {"this_property": ["Our DFT code, r²SCAN+rVV10 single point with Bader charges (16 atoms, 180 k-points, spin-polarised): 27 s on 16 vCPUs (AMD EPYC)."]}}